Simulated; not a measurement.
{"material": "amorphous SiO₂/largely crystalline HfO₂ with an oxide layer of 75% Nb and 25% Ge", "family": "dipole layers between amorphous silica and largely crystalline hafnia", "design": {"dopant": "Ge", "codopant": "Nb", "share": 75}, "added_cations_1e14_per_cm2": {"Ge": 1.81, "Nb": 5.44}, "method": "Learned potentials made this structure. NEP89 quenched the two films, and PET-MAD relaxed them, and then, with every mass set to 25 u, melted the middle of the stack at 5000 K, held it at 3200 K for 4.5 ps, cooled it to 1400 K in 9 ps and then to 100 K, and relaxed it. r²SCAN at 500 eV (PAW, Γ point, dipole correction) then relaxed it for up to 12 steps, towards 0.12 eV/Å. Atoms tagged 0 stayed where the potentials put them, and those tagged 2 moved as one body. The undoped stacks' and crystalline oxides' values were calculated beforehand in the DFT code, with the same PAW files. A threshold shift is the vacuum step of a blank, which is the same stack with a layer of HfO₂, less this stack's.", "check_against_measurements": "This method missed its check: for six elements, differences between mean shifts were 0.32 V off, where 0.25 was allowed and predicting no change gives 0.44. That supports a large change's direction, and not its size. The other quantities are unchecked. No measured shift was compared for Ge. No measured shift was compared for Nb.", "limits": "There is no silicon channel, gate metal or fixed charge, and the layer was put at the interface by hand. The potentials have no explicit long-range electrostatics. PET-MAD's energies favour large dipoles more than r²SCAN's do, so it probably exaggerates differences between layers. The slab's free faces can set its gap. The melt's height is fixed by an assumed volume for each oxide, which the added thickness mostly repeats.", "note": "This is one small glass. Its step scatters from glass to glass by 0.6 to 1.2 V, depending on the layer, so only the mean of many is a prediction. A state's shares are as the DFT code divides it among the atoms, and another division would give other shares.", "zero_of_the_shifts": "The blank only adds HfO₂ to HfO₂, which should shift nothing, yet its vacuum step lies 0.26 ± 0.05 V from that of the stack with no layer, for an unknown cause. So the zero of these shifts is unsure by about that much, and those from the blank were mostly more negative than the measured ones. This layer's mean shift is negative from the blank and positive from the stack with no layer, so the calculation doesn't show which way it moves a threshold.", "threshold_shift_of_all_cells_V": {"mean": -0.16, "standard_error": 0.061, "cells": 126, "mean_from_the_stack_with_no_layer": 0.1}, "r2SCAN": {"vacuum_step_hafnia_less_silica_eV": -0.95, "slab_gap_eV": 3.086, "highest_filled_state_shares": {"O": 0.95, "Si": 0.0, "Hf": 0.05, "Nb": 0.0, "Ge": 0.0}, "lowest_empty_state_shares": {"O": 0.32, "Si": 0.01, "Hf": 0.0, "Nb": 0.66, "Ge": 0.0}, "threshold_shift_V": -0.725, "largest_force_left_eV_per_angstrom": 0.105, "dopants": {"Ge": {"effective_coordination_number": 3.97, "oxygen_bond_angstrom": 1.743, "share_of_its_oxygens_on_Si": 0.29, "share_of_its_oxygens_on_Hf": 0.29}, "Nb": {"effective_coordination_number": 4.53, "oxygen_bond_angstrom": 1.907, "share_of_its_oxygens_on_Si": 0.27, "share_of_its_oxygens_on_Hf": 0.36}}, "Si_O_Si_bridges": 43, "oxygens_on_one_Si": 10, "O_O_bonds": 0}, "structure_from_the_learned_potentials": {"cell_angstrom": [10.5, 10.5, 30.0], "elements": "O O O Si O O O Si Si Si O O O O Si O O O O O O O O O O Si Si O O O Si Si O Si O O Si O O O Si Si Si O Si O O Si O O O O O O O O Si O Si O O Si Si O Si O Si Si O Si O O O Hf O O Hf O O Hf O O O Hf O O Hf Hf Hf O O Hf Hf O O O Hf Hf O O O O O O O Hf O Hf Hf Hf O O O O O O O Hf O O Hf O O Hf O Hf O O O Hf Hf O Hf O O O O O O O O Hf Hf O O O Nb O O O Nb O O O O O Nb O Nb O O O O Ge Nb O Nb O O O Ge", "tags": "100111011010110110000010100110101110001000001010011100100010110000110111221221111112122221112211212222122111121212221111221121111111212112222121111111111111111111111111111", "positions_angstrom": [[6.277, 0.854, 11.781], [8.244, 7.063, 5.299], [1.873, 1.411, 7.118], [2.183, 4.635, 10.915], [4.013, 6.986, 13.062], [2.334, 6.072, 10.189], [1.326, 9.439, 7.388], [7.625, 6.041, 11.183], [10.257, 2.902, 9.724], [7.905, 9.722, 8.595], [3.881, 1.801, 12.322], [9.821, 8.393, 6.578], [10.338, 10.474, 14.351], [8.157, 4.828, 12.136], [4.308, 3.884, 6.508], [1.68, 7.877, 12.025], [5.708, 2.793, 10.253], [9.495, 9.501, 8.924], [7.973, 9.884, 5.384], [5.726, 4.216, 5.784], [7.394, 2.097, 5.652], [3.8, 10.243, 7.613], [5.83, 3.344, 12.75], [7.485, 3.846, 7.701], [7.432, 5.776, 9.585], [7.238, 3.66, 6.088], [0.405, 1.994, 6.868], [1.147, 3.554, 10.302], [5.003, 0.444, 14.228], [1.698, 5.361, 7.854], [5.098, 7.574, 11.99], [2.68, 9.256, 8.235], [3.626, 3.996, 10.666], [2.756, 8.995, 11.28], [0.46, 2.45, 13.374], [7.784, 0.582, 7.714], [1.443, 4.853, 6.324], [3.001, 4.612, 5.813], [3.134, 9.914, 12.538], [8.394, 4.509, 5.31], [8.338, 4.94, 8.559], [3.43, 1.327, 7.508], [1.965, 6.646, 8.794], [0.536, 7.417, 8.851], [6.948, 9.93, 11.589], [4.382, 4.26, 8.112], [9.349, 4.206, 9.56], [0.031, 8.687, 7.98], [7.431, 8.528, 7.556], [2.306, 9.594, 9.833], [4.105, 8.173, 10.851], [8.716, 7.265, 11.283], [0.649, 3.451, 6.231], [0.347, 5.81, 5.521], [7.081, 9.666, 9.976], [4.195, 2.248, 6.421], [9.213, 5.822, 5.836], [9.158, 5.789, 7.463], [3.584, 0.67, 13.472], [9.852, 1.128, 5.988], [1.935, 6.836, 14.572], [5.62, 0.301, 15.726], [8.248, 0.815, 6.16], [3.086, 7.684, 8.175], [8.273, 8.459, 6.141], [10.147, 2.132, 8.263], [2.4, 6.685, 13.043], [4.413, 3.311, 9.44], [3.798, 1.894, 8.98], [5.377, 2.187, 11.754], [0.89, 6.201, 17.154], [6.101, 6.384, 11.616], [9.237, 1.162, 22.425], [5.313, 9.998, 23.126], [2.314, 7.769, 18.711], [4.039, 2.856, 24.323], [5.512, 6.319, 22.813], [10.42, 3.888, 19.115], [9.626, 8.007, 22.047], [3.994, 4.327, 20.187], [2.206, 2.388, 20.552], [9.94, 5.903, 20.725], [7.919, 0.42, 18.4], [2.933, 7.881, 24.07], [10.231, 7.898, 19.083], [1.145, 4.532, 22.63], [5.406, 2.786, 22.783], [7.866, 1.119, 23.961], [0.475, 6.528, 22.613], [9.553, 4.579, 15.479], [5.468, 0.746, 19.008], [6.96, 0.468, 20.348], [2.692, 4.535, 23.932], [3.494, 9.836, 24.518], [9.009, 3.83, 22.047], [7.268, 7.03, 21.797], [0.074, 2.73, 22.89], [3.795, 1.078, 20.235], [6.112, 8.267, 23.615], [6.961, 6.106, 24.31], [3.899, 4.439, 22.287], [6.427, 4.504, 22.406], [1.961, 5.252, 12.39], [8.827, 9.64, 23.923], [1.238, 8.476, 23.16], [0.912, 6.182, 19.308], [1.333, 0.907, 17.934], [0.994, 9.537, 18.797], [8.68, 4.09, 20.014], [8.088, 7.74, 23.484], [7.497, 2.46, 19.902], [9.235, 2.789, 24.442], [5.245, 9.806, 21.031], [1.562, 2.865, 24.495], [1.663, 6.29, 24.374], [1.217, 0.873, 22.954], [2.83, 9.857, 19.834], [8.575, 7.582, 20.269], [7.007, 4.242, 14.807], [7.117, 10.064, 15.765], [10.324, 9.969, 22.361], [3.966, 7.909, 22.411], [3.746, 2.524, 18.611], [6.154, 6.356, 18.38], [6.25, 0.176, 24.701], [3.581, 8.274, 17.108], [8.11, 9.495, 20.8], [0.255, 10.197, 20.464], [7.758, 3.587, 17.608], [3.664, 8.001, 20.363], [1.627, 2.794, 18.63], [9.993, 9.694, 17.028], [7.999, 4.432, 23.808], [4.824, 6.22, 20.549], [6.53, 1.057, 22.396], [1.929, 6.866, 20.995], [4.872, 7.945, 18.636], [6.76, 2.871, 24.291], [9.391, 6.165, 23.82], [3.916, 1.059, 22.447], [4.118, 6.147, 24.332], [5.956, 2.562, 18.212], [2.792, 1.255, 24.094], [7.683, 5.785, 19.518], [5.341, 4.526, 18.58], [9.897, 7.862, 13.784], [9.86, 1.127, 12.623], [8.443, 9.938, 12.258], [2.416, 4.82, 19.107], [5.762, 1.744, 16.423], [0.946, 0.217, 15.774], [6.082, 8.807, 12.376], [4.683, 9.717, 16.457], [9.735, 1.895, 10.87], [1.629, 3.717, 16.776], [10.453, 1.862, 16.058], [0.435, 3.374, 15.1], [7.567, 8.153, 18.397], [2.183, 5.566, 16.074], [2.44, 0.854, 14.654], [3.841, 6.352, 16.568], [8.341, 2.151, 13.308], [0.38, 10.153, 11.875], [7.443, 3.653, 13.247], [8.151, 9.567, 17.281], [1.906, 9.236, 16.575], [9.924, 8.465, 12.201], [5.096, 2.68, 20.752], [7.145, 6.137, 16.685], [1.951, 4.329, 14.574], [7.908, 4.637, 16.229]]}, "structure_after_r2SCAN": {"cell_angstrom": [10.5, 10.5, 30.0], "elements": "O O O Si O O O Si Si Si O O O O Si O O O O O O O O O O Si Si O O O Si Si O Si O O Si O O O Si Si Si O Si O O Si O O O O O O O O Si O Si O O Si Si O Si O Si Si O Si O O O Hf O O Hf O O Hf O O O Hf O O Hf Hf Hf O O Hf Hf O O O Hf Hf O O O O O O O Hf O Hf Hf Hf O O O O O O O Hf O O Hf O O Hf O Hf O O O Hf Hf O Hf O O O O O O O O Hf Hf O O O Nb O O O Nb O O O O O Nb O Nb O O O O Ge Nb O Nb O O O Ge", "tags": "100111011010110110000010100110101110001000001010011100100010110000110111221221111112122221112211212222122111121212221111221121111111212112222121111111111111111111111111111", "positions_angstrom": [[6.581, 0.967, 11.698], [8.244, 7.063, 5.299], [1.873, 1.411, 7.118], [2.2, 4.658, 10.896], [4.122, 6.961, 12.955], [2.422, 6.089, 10.17], [1.326, 9.439, 7.388], [7.784, 6.106, 11.147], [10.282, 2.906, 9.719], [7.905, 9.722, 8.595], [4.178, 1.856, 12.273], [9.821, 8.393, 6.578], [10.717, 10.66, 14.358], [8.395, 4.882, 12.024], [4.308, 3.884, 6.508], [1.847, 7.955, 11.984], [5.782, 2.885, 10.193], [9.495, 9.501, 8.924], [7.973, 9.884, 5.384], [5.726, 4.216, 5.784], [7.394, 2.097, 5.652], [3.8, 10.243, 7.613], [6.152, 3.392, 12.728], [7.485, 3.846, 7.701], [7.478, 5.835, 9.567], [7.238, 3.66, 6.088], [0.405, 1.994, 6.868], [1.178, 3.617, 10.217], [5.376, 0.535, 14.169], [1.698, 5.361, 7.854], [5.245, 7.634, 11.966], [2.68, 9.256, 8.235], [3.639, 3.988, 10.691], [2.931, 9.072, 11.273], [0.837, 2.567, 13.219], [7.784, 0.582, 7.714], [1.443, 4.853, 6.324], [3.001, 4.612, 5.813], [3.375, 9.982, 12.532], [8.394, 4.509, 5.31], [8.338, 4.94, 8.559], [3.43, 1.327, 7.508], [1.965, 6.646, 8.794], [0.536, 7.417, 8.851], [7.118, 9.976, 11.597], [4.382, 4.26, 8.112], [9.337, 4.182, 9.544], [0.031, 8.687, 7.98], [7.431, 8.528, 7.556], [2.391, 9.62, 9.838], [4.269, 8.245, 10.813], [8.877, 7.32, 11.212], [0.649, 3.451, 6.231], [0.347, 5.81, 5.521], [7.126, 9.64, 9.992], [4.195, 2.248, 6.421], [9.213, 5.822, 5.836], [9.158, 5.789, 7.463], [3.938, 0.738, 13.429], [9.852, 1.128, 5.988], [2.058, 6.915, 14.492], [6.111, 0.505, 15.638], [8.248, 0.815, 6.16], [3.086, 7.684, 8.175], [8.273, 8.459, 6.141], [10.147, 2.132, 8.263], [2.501, 6.719, 12.964], [4.415, 3.315, 9.448], [3.798, 1.894, 8.98], [5.651, 2.274, 11.708], [1.482, 6.431, 17.179], [6.298, 6.471, 11.667], [9.99, 1.465, 22.371], [6.067, 10.302, 23.071], [3.009, 8.033, 18.676], [4.793, 3.159, 24.269], [6.266, 6.622, 22.759], [11.12, 4.074, 19.148], [10.37, 8.321, 21.983], [4.734, 4.638, 20.125], [2.885, 2.598, 20.475], [10.678, 6.189, 20.695], [8.536, 0.703, 18.247], [3.686, 8.185, 24.015], [10.969, 8.189, 19.074], [1.898, 4.835, 22.576], [6.16, 3.089, 22.729], [8.62, 1.422, 23.907], [1.229, 6.831, 22.559], [10.164, 4.758, 15.268], [6.177, 1.053, 18.948], [7.69, 0.788, 20.265], [3.446, 4.838, 23.878], [4.247, 10.14, 24.464], [9.75, 4.12, 22.014], [8.02, 7.326, 21.741], [0.828, 3.033, 22.836], [4.506, 1.364, 20.192], [6.866, 8.57, 23.56], [7.715, 6.41, 24.256], [4.652, 4.742, 22.233], [7.181, 4.808, 22.352], [1.89, 5.318, 12.35], [9.58, 9.943, 23.869], [1.992, 8.78, 23.106], [1.642, 6.454, 19.286], [1.913, 1.158, 17.804], [1.707, 9.809, 18.771], [9.408, 4.364, 20.023], [8.841, 8.044, 23.43], [8.219, 2.758, 19.812], [9.989, 3.092, 24.388], [5.974, 10.106, 20.96], [2.315, 3.168, 24.441], [2.417, 6.594, 24.32], [1.97, 1.176, 22.9], [3.578, 10.13, 19.725], [9.308, 7.878, 20.216], [7.479, 4.542, 14.697], [7.612, 10.269, 15.662], [11.078, 10.272, 22.307], [4.72, 8.212, 22.357], [4.422, 2.779, 18.521], [6.93, 6.601, 18.302], [7.004, 0.479, 24.646], [4.166, 8.455, 17.03], [8.851, 9.808, 20.689], [1.01, 10.524, 20.418], [8.359, 3.768, 17.368], [4.424, 8.282, 20.292], [2.319, 3.049, 18.55], [10.554, 9.883, 16.977], [8.752, 4.736, 23.754], [5.587, 6.509, 20.501], [7.283, 1.361, 22.342], [2.7, 7.142, 20.954], [5.532, 8.083, 18.491], [7.514, 3.175, 24.237], [10.145, 6.468, 23.766], [4.67, 1.363, 22.393], [4.871, 6.45, 24.278], [6.6, 2.819, 18.047], [3.546, 1.558, 24.039], [8.455, 6.048, 19.438], [6.047, 4.8, 18.497], [10.053, 7.98, 13.728], [10.152, 1.196, 12.693], [8.617, 9.964, 12.246], [3.118, 5.056, 19.055], [6.277, 1.976, 16.272], [1.405, 0.396, 15.789], [6.187, 8.901, 12.391], [5.222, 9.972, 16.482], [9.869, 1.913, 10.906], [2.128, 3.953, 16.698], [10.973, 2.098, 15.955], [1.039, 3.52, 14.921], [8.22, 8.427, 18.359], [2.645, 5.773, 15.96], [2.828, 1.033, 14.594], [4.302, 6.611, 16.276], [8.657, 2.245, 13.377], [0.558, 10.208, 11.846], [7.767, 3.74, 13.205], [8.7, 9.816, 17.168], [2.488, 9.46, 16.53], [10.078, 8.528, 12.128], [5.8, 2.986, 20.688], [7.878, 6.389, 16.585], [2.63, 4.422, 14.487], [8.527, 4.86, 16.038]]}, "run_times": ["melt and quench of 2 cells with the learned potential PET-MAD, 64 runs (171 atoms): 3,231 to 6,951 s each on 4 vCPUs (AMD EPYC).", "r²SCAN relaxation, 127 runs (171 atoms): 97 to 907 s each on 16 vCPUs (AMD EPYC, Intel Xeon).", "HSE06 single point, 4 runs (171 atoms): 388 to 1,281 s each on 16 vCPUs (AMD EPYC, Intel Xeon)."]}